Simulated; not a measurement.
{"material": "amorphous Fe₇₂Zr₁₃P₉Co₆", "nominal_atomic_percent": {"Co": 6.0, "Fe": 72.0, "P": 9.0, "Zr": 13.0}, "how_its_cells_were_made": "The learned potential PET-OMat-S 1.0 cooled 4 melts of about 100 atoms (starting temperature 1900 to 2000 K) at 21 to 22 K/ps, with its pressure corrected to DFT's, to 45% of their starting temperature, and then to 300 K in a few ps. VASP, in r²SCAN at one k-point, with collinear spin from a ferromagnetic start, then relaxed each glass's atoms and volume at 0 K. So fast a quench leaves more disorder than a real glass has, and the composition may really crystallise or unmix.", "cell": "Number 4 of 4. One cell's values scatter about the glass's.", "atoms_in_the_cell": {"Co": 6, "Fe": 73, "P": 10, "Zr": 13}, "structure": {"method": "A learned potential's quench, relaxed in r²SCAN by VASP.", "cubic_cell_side_angstrom": 11.052, "positions_angstrom": {"Co": [[6.56, 10.01, 6.16], [4.82, 1.6, 3.18], [1.06, 8.12, 4.13], [10.41, 0.75, 9.24], [8.43, 4.79, 0.22], [7.79, 2.73, 5.66]], "Fe": [[7.75, 5.06, 6.1], [11.04, 2.02, 2.08], [10.75, 0.2, 6.88], [5.92, 1.7, 9.63], [3.32, 10.7, 7.08], [3.44, 3.51, 2.98], [9.06, 9.55, 6.64], [5.8, 3.61, 2.03], [1.15, 3.77, 6.37], [3.04, 9.49, 9.36], [3.99, 2.27, 0.75], [5.48, 10.61, 8.44], [1.88, 10.65, 4.91], [9.08, 0.02, 2.63], [9.43, 2.47, 3.77], [8.25, 2.56, 9.93], [6.17, 1.38, 1.03], [7.37, 7.5, 6.26], [0.88, 3.68, 3.75], [3.17, 6.91, 4.91], [3.99, 4.86, 0.78], [1.46, 1.78, 7.5], [10.81, 6.2, 3.21], [7.38, 8.98, 8.3], [7.2, 1.95, 3.31], [5.11, 1.38, 6.97], [2.54, 5.79, 7.1], [3.61, 3.5, 7.29], [9.8, 9.21, 0.7], [5.15, 5.64, 6.55], [10.55, 2.89, 11.01], [7.75, 8.76, 2.03], [0.26, 5.28, 0.85], [3.91, 10.92, 1.96], [0.31, 1.27, 4.51], [6.46, 10.65, 3.02], [7.63, 4.35, 3.44], [10.59, 9.93, 4.82], [2.3, 1.48, 2.85], [2.78, 2.07, 5.29], [0.86, 7.73, 1.61], [4.54, 10.86, 10.68], [8.14, 9.23, 4.42], [9.66, 4.32, 2.24], [2.28, 6.44, 0.13], [8.44, 2.36, 1.31], [5.42, 9.07, 1.21], [9.97, 8.52, 3.01], [9.64, 9.65, 9.17], [8.33, 6.76, 3.68], [9.3, 6.81, 1.34], [4.36, 5.46, 8.94], [10.08, 2.57, 6.15], [3.83, 7.24, 1.95], [6.23, 3.93, 10.71], [4.35, 7.39, 10.49], [3.01, 4.58, 5.05], [10.51, 2.87, 8.48], [3.54, 1.35, 8.81], [2.15, 5.69, 2.74], [8.02, 7.96, 10.58], [8.76, 0.46, 5.07], [10.06, 0.55, 0.4], [0.96, 5.96, 5.23], [0.76, 9.67, 10.49], [9.91, 7.47, 5.37], [6.08, 3.55, 7.97], [4.28, 0.01, 4.75], [4.67, 5.49, 3.35], [2.79, 9.14, 0.69], [1.79, 3.54, 1.21], [9.79, 4.72, 4.8], [2.98, 9.07, 3.18]], "P": [[3.34, 9.03, 5.52], [1.36, 10.79, 8.5], [5.86, 8.87, 9.91], [6.41, 5.96, 4.62], [6.41, 0.9, 5.15], [2.41, 7.09, 8.96], [8.41, 3.56, 7.69], [4.2, 3.34, 9.73], [10.14, 4.77, 9.87], [9.27, 7.69, 7.88]], "Zr": [[0.78, 10.4, 2.31], [7.22, 5.96, 8.86], [5.39, 3.42, 5.02], [6.45, 6.34, 1.33], [10.86, 7.25, 10.01], [1.05, 8.53, 7.02], [10.35, 5.44, 7.36], [1.72, 4.25, 9.43], [7.59, 10.71, 10.81], [7.97, 0.86, 7.74], [4.67, 8.0, 7.58], [1.74, 1.05, 10.88], [5.51, 8.29, 4.04]]}}, "density": {"method": "The volume that VASP's r²SCAN gave after the learned potential's quench.", "known_error": "Against 31 measured amorphous metals it was 3% high on average, and its root-mean-square error in a change was 9%.", "g_per_cm3": 7.29}}